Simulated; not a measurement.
{"formula": "HgZnSe2", "space_group": "I-42d", "property": "Raman spectrum", "method": {"name": "harmonic modes at Γ, from force constants by displacements in r²SCAN+rVV10, and Born charges and Raman tensors by perturbation theory in r²SCAN, with Placzek's formula for a powder's areas at 532 nm and 300 K, off resonance", "program": "The DFT code, with our own scripts for the modes, their symmetries and their areas", "known_error": "In our tests on 40 insulators, half of 110 measured Raman lines were met within 1.4%, and nine in ten within 7%."}, "notes": ["Strongest means of largest area. Widths aren't calculated, and a narrow line may stand taller.", "Only a few kinds of bond are examined in naming a mode's motion, so it may also stretch others.", "Stability away from Γ wasn't calculated.", "The values leave out spin–orbit coupling."], "caution": "Some of these results are doubtful; see the notes after them.", "structure": {"cell": {"a": 5.914, "c": 11.631}, "sites": [["Hg", "4a", 0, 0, 0], ["Zn", "4b", 0, 0, 0.5], ["Se", "8d", 0.2815, 0.25, 0.125]], "relaxed_in": "r²SCAN+rVV10", "starting_structure": "a calculated one from the Alexandria database"}, "values": {"lines_allowed_by_symmetry": 13, "strongest_line_cm-1": null, "strongest_line_percent_of_area": null, "strongest_line_efficiency_1e-9_per_cm_per_sr": null, "total_efficiency_1e-9_per_cm_per_sr": null, "lines": [{"frequency_cm-1": 26, "symmetry": "E", "area_percent_of_strongest": null, "kinetic_energy_and_motion": "Hg 78%, Se 17%"}, {"frequency_cm-1": 37, "symmetry": "B2", "area_percent_of_strongest": null, "kinetic_energy_and_motion": "Hg 41%, Zn 32%, Se 27%"}, {"frequency_cm-1": 39, "symmetry": "B1", "area_percent_of_strongest": null, "kinetic_energy_and_motion": "Hg 77%"}, {"frequency_cm-1": 65, "symmetry": "E", "area_percent_of_strongest": null, "kinetic_energy_and_motion": "Zn 45%, Se 31%, Hg 24%"}, {"frequency_cm-1": 128, "symmetry": "E", "area_percent_of_strongest": null, "kinetic_energy_and_motion": "Hg 34%, Zn 34%, Se 32%"}, {"frequency_cm-1": 150, "symmetry": "B1", "area_percent_of_strongest": null, "kinetic_energy_and_motion": "Zn 47%, Se 31%, Hg 23%"}, {"frequency_cm-1": 154, "symmetry": "B2", "area_percent_of_strongest": null, "kinetic_energy_and_motion": "Se 74%"}, {"frequency_cm-1": 164, "symmetry": "E", "area_percent_of_strongest": null, "kinetic_energy_and_motion": "Se 75%, Hg 15%"}, {"frequency_cm-1": 173, "symmetry": "A1", "area_percent_of_strongest": null, "kinetic_energy_and_motion": "Se 100%"}, {"frequency_cm-1": 193, "symmetry": "E", "area_percent_of_strongest": null, "kinetic_energy_and_motion": "Zn 54%, Se 45%; stretches Zn–Se"}, {"frequency_cm-1": 211, "symmetry": "B1", "area_percent_of_strongest": null, "kinetic_energy_and_motion": "Se 57%, Zn 43%; stretches Zn–Se"}, {"frequency_cm-1": 214, "symmetry": "E", "area_percent_of_strongest": null, "kinetic_energy_and_motion": "Se 63%, Zn 37%; stretches Zn–Se"}, {"frequency_cm-1": 222, "symmetry": "B2", "area_percent_of_strongest": null, "kinetic_energy_and_motion": "Se 61%, Zn 39%; stretches Zn–Se"}], "optical_modes_by_where_symmetry_allows_them": {"Raman": "A1 + 3B1", "Raman and infrared": "3B2 + 6E", "neither Raman nor infrared": "2A2"}, "mean_electronic_permittivity": 8.96}, "ground_state": {"method": "r²SCAN+rVV10", "program": "dft", "energy_above_hull_meV_per_atom": 17, "magnetic_order": "none"}, "notes_on_the_results": {"notes": ["In r²SCAN+rVV10 the least direct gap is only 0.44 eV, under our limit of 0.7 eV, below which a response of third order depends strongly on the gap, and may not be converged. So the lines' areas are unsettled, and nothing that rests on them counts as a value.", "Its lines under 50 cm⁻¹ aren't counted among the strongest, in the shares or in the efficiencies. They lie close to the laser's own line, and their areas go nearly as the inverse square of an unsure frequency. As calculated, and in percent of the strongest line above 50 cm⁻¹, those areas are 79 at 26, 632 at 37 and 14 at 39 cm⁻¹.", "By the unsettled areas, the line of largest area above 50 cm⁻¹, at 65 cm⁻¹ and of symmetry E, has an efficiency of 1790 × 10⁻⁹ per cm and steradian, and 46% of the area of all the transverse lines above 50 cm⁻¹. Together, they have 3910 × 10⁻⁹ per cm and steradian.", "With a least direct gap of only 0.44 eV in r²SCAN+rVV10, the Raman strengths are rough, and in our test a gap of 1.2 eV gave ZnO the wrong strongest line. They grow fast as a gap narrows, so any error in the gap shows in them, and a laser of 2.33 eV that is near the real gap, or above it, gives other strengths, by resonance.", "Polar modes are given at their transverse frequencies, with only the Raman area that is scattered within about 15 cm⁻¹ of those. Their longitudinal and oblique waves scatter at other frequencies, up to 237 cm⁻¹, and are left out of the lines, the total and the shares.", "The remaining notes are on the crystal's structure and ground state.", "Only estimates put some other structures of this formula higher, so one may still be lower. They rest partly on a stored DFT result in the DFT code's r²SCAN, shifted by a fit to the scale of the DFT code's r²SCAN+rVV10, and partly on a structure that a learned potential relaxed, and DFT didn't.", "In r²SCAN+rVV10, a gap as narrow as this crystal's is often half the real one, or less."]}, "run_times": {"this_property": ["r²SCAN+rVV10 finite-difference Γ-point phonons with their ground state (8 atoms, 200 k-points): 62 s on 16 vCPUs (AMD EPYC).", "r²SCAN DFPT permittivity and Born charges with their ground state (8 atoms, 200 k-points, further k-points of its own for the field's response): 44 s on 16 vCPUs (AMD EPYC).", "r²SCAN DFPT Raman tensors and χ⁽²⁾ with their ground state (8 atoms, 4×4×4 k-mesh, 9×9×9 k-mesh for the density and further k-points of its own for the field's response): 5.3 min on 16 vCPUs (AMD EPYC).", "Together these used 1.9 vCPU-hours."]}}